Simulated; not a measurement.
{"formula": "CaRuO3", "space_group": "Pnma", "property": "dilute substitutional solute", "of": {"solute": "Co"}, "method": {"name": "r²SCAN supercell, relaxed in a fixed cell and corrected for its strain", "program": "dft", "known_error": "In pure non-magnetic metals, plain r²SCAN missed 22 measured heats of solution by 0.13 eV on average and up to 0.5, 32 changes of volume by 0.6 Å³ and up to 3.8, with transition metals' the worst, and 18 bindings with a vacancy by 0.07 eV and up to 0.2, and all three heats at saturation were 0.3 to 0.7 eV too high; no compound was checked; no magnet was checked in this functional."}, "notes": ["One atom of Co took the place of one of Ru or Ca or O in a ferromagnetic supercell of 80 atoms that repeats every 10.7 Å, and the atoms were relaxed in the fixed cell. Each of four unlike sites was calculated.", "An element's sites are numbered in the order in which the structure lists them.", "The remaining notes are on the crystal's structure and ground state.", "Without a U, r²SCAN can turn an insulating oxide or halide with moments into a metal.", "r²SCAN can give a metal moments that are too large, or that the real one lacks, and can choose the wrong order."], "caution": "The crystal's structure or ground state is in some doubt; see the notes after the results.", "values": {"replaces": "Ru", "heat_of_solution_from_its_element_eV": -1.87, "chemical_potential_of_the_replaced_atom_for_that_heat_from_its_element_eV": -1.4, "heat_of_solution_at_saturation_eV": -0.15, "change_of_volume_Å3_per_solute_atom": -0.3, "solute_moment_μB": -2.3}, "structure": {"cell": {"a": 5.548, "b": 7.655, "c": 5.337}, "sites": [["Ca", "4c", 0.0599, 0.25, 0.4836], ["Ru", "4a", 0, 0, 0], ["O", "4c", 0.4734, 0.25, 0.5963], ["O", "8d", 0.2023, 0.5481, 0.6975]], "relaxed_in": "r²SCAN", "starting_structure": "a measured one from the Crystallography Open Database"}, "ground_state": {"method": "r²SCAN", "program": "dft", "energy_above_hull_meV_per_atom": 0, "magnetic_order": "ferromagnetic"}, "notes_on_the_results": {"notes": ["Its heat of solution on Ru is −1.87 eV, counted from ferromagnetic fcc Co (space group Fm-3m, lower in r²SCAN than its usual form), so dissolving it gives off heat. That is for the growth of the host that favours the solute most, with a chemical potential, counted from the element at 0 K, of −1.40 eV for Ru, in equilibrium with O₂ gas at 1000 K and 1 bar and solid Ca₄Ru₂O₉ (structure by analogy). The heat would be −0.28 eV on Ca, 4.26 eV on O2 and 4.50 eV on O1, in the growth that favours each. So those differences needn't be site preferences. The Co prefers the site of Ru to that of Ca by 1.61 eV where the host is grown poorest in Ru, the site of Ru to that of Ca by 1.57 eV where it is poorest in Ca, and the site of Ru to that of Ca by 1.41 eV where it is poorest in O. At saturation the heat on Ru is −0.15 eV, with chemical potentials, counted from the elements at 0 K, of −1.72 eV for Co and −1.40 eV for Ru, in equilibrium with O₂ gas at 1000 K and 1 bar, solid Ca₂Co₅O₁₀ (structure by analogy) and solid Ca₄Ru₂O₉ (structure by analogy). That heat depends on how stable solid Ca₂Co₅O₁₀ and solid Ca₄Ru₂O₉ really are, for which only a predicted structure was used. With little or no cost even then, it may dissolve far beyond the dilute limit, or form a compound that isn't listed. r²SCAN puts the magnetic metal Co too low in energy beside many of its compounds, so a heat that is counted from it may be some tenths of an eV too high, above all where the solute loses its moment.", "With the Co on Ru, relaxing moves the nearest atoms: 6 O by 0.05 Å outwards on average. The Co stays on the site, and as nearest neighbours has 6 O at 2.01 to 2.06 Å. By the cell's stress and the host's bulk modulus, each atom of Co would shrink the crystal by 0.3 Å³, or 3% of a mean atom's volume. The Co has a moment of 2.30 μB, against the host's. It changes the crystal's net moment by −3.01 μB.", "On Ca the Co would change the volume by −5.8 Å³, has a moment of 2.42 μB against the host's, and has 8 O at 1.98 to 2.94 Å. On O2 it would change the volume by +9.7 Å³, ends 0.95 Å off the site, has a moment of 1.79 μB along the host's, and has 2 O at 1.98 to 2.07 Å and 2 Ru at 2.22 to 2.30 Å. On O1 it would change the volume by +8.2 Å³, ends 1.10 Å off the site, has a moment of 1.89 μB along the host's, and has 2 O at 1.97 to 2.13 Å and 1 Ru at 2.29 Å.", "No site between the atoms was calculated. Each cell was relaxed again after the Co had been pushed 0.3 Å off its place, so that no symmetry could hold it. That lowered the cell's energy by 0.03 eV for the lone Co on O1, and the results above are for that form. A lower form may still have been missed. Zero-point motion and the entropy of vibrations are left out.", "The remaining notes are on the crystal's structure and ground state.", "The ground state leaves out spin–orbit coupling, which is strong on Ru, and can change or remove the moments, and with them the order and any gap."]}, "run_times": {"this_property": ["Choice of a supercell: 2 s on 16 vCPUs (Intel Xeon).", "r²SCAN single point, 18 runs (spin-polarised): from 32 s (20 atoms, 768 k-points) to 16 min (80 atoms, 192 k-points) on 16 vCPUs (AMD EPYC), summing to 68 min.", "r²SCAN relaxation in a fixed cell, 14 runs (80 atoms, 16 k-points, spin-polarised): from 67 s (4 steps) to 4.6 min (11 steps) on 16 vCPUs (AMD EPYC), summing to 31 min.", "Together these used 27 vCPU-hours.", "Its runs, timed or not, include those on the perfect crystal, but not any shared ones behind its elements' energies and its competing phases."]}}